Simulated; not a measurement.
{"formula": "Ca10Bi4O3", "space_group": "I4/mmm", "property": "surface energy and work function", "of": {"face": "(1 0 1)", "termination": "half a plane of CaO, with Ca at 0.32 Å, CaO at 0.63 Å and Ca at 1.00 Å beneath it as cut"}, "method": {"name": "r²SCAN+rVV10 on a slab", "program": "dft", "known_error": "In our r²SCAN tests, work functions were 0.2 eV too low on average and up to 0.7 (37 faces of 16 crystals), and five elements' mean surface energies within 21% of measurement; compounds' are untested."}, "notes": ["The surface stress is rough: in our test on one face of a metal, it went from 0.8 to 1.9 N/m with the mesh and the thickness.", "The cut leaves half of one plane on each side, and a face that ends in a whole plane can have very different values.", "The cut breaks 16.1 Ca–Bi (3.30 to 3.44 Å) and 4.6 Ca–O (2.38 to 2.46 Å) bonds per nm², for the two new faces together.", "The slab is bare and stoichiometric. A learned potential (PET-OMat) chose its cut and starting positions, from which r²SCAN+rVV10 relaxed it, with its middle held. A reconstruction may have been missed, and no other thickness was tried.", "The values leave out spin–orbit coupling."], "values": {"surface_energy_J_per_m2": 0.61, "work_function_eV": 3.03, "tensile_surface_stress_averaged_over_directions_N_per_m": 1.4, "outer_atoms_move_out_from_slab_middle_A": {"Ca": 0.2, "O": -0.11}}, "structure": {"cell": {"a": 4.752, "c": 36.283}, "sites": [["Ca", "4c", 0, 0.5, 0], ["Ca", "4e", 0, 0, 0.0677], ["Ca", "4e", 0, 0, 0.2126], ["Ca", "8g", 0, 0.5, 0.1358], ["Bi", "4e", 0, 0, 0.3012], ["Bi", "4e", 0, 0, 0.4329], ["O", "2a", 0, 0, 0], ["O", "4e", 0, 0, 0.1318]], "relaxed_in": "r²SCAN+rVV10", "starting_structure": "a calculated one from the Alexandria database", "slab": {"atoms": 102, "thickness_A": 14.1, "surface_cell": {"a": 4.75, "b": 36.59, "gamma": 90.0}}}, "ground_state": {"method": "r²SCAN+rVV10", "program": "dft", "energy_above_hull_meV_per_atom": 82, "magnetic_order": "none"}, "notes_on_the_results": {"notes": ["Another cut of this face gives 0.56 J/m², as the mean of its two sides.", "Another cut of this face gives 0.59 J/m², as the mean of its two sides."]}, "run_times": {"this_property": ["The learned potential PET-OMat, first guess at the structure, which DFT may not use (17 atoms): 8 s on 4 vCPUs (Intel Xeon).", "The learned potential PET-OMat, screening and relaxations of candidate slabs, 4 runs: from 2.1 min (at most 112 atoms, 1 face) to 3.9 min (at most 112 atoms, 12 faces) on 16 vCPUs, summing to 12 min.", "r²SCAN+rVV10 relaxation in a fixed cell, 7 runs (cell with vacuum): from 18 s (17 atoms, 64 k-points, 5 steps) to 9.2 min (102 atoms, 8 k-points, 7 steps) on 16 vCPUs, summing to 28 min.", "r²SCAN+rVV10 single point, 12 runs: from 11 s (17 atoms, 144 k-points, cell with vacuum) to 8.2 min (102 atoms, 24 k-points, cell with vacuum) on 16 vCPUs, summing to 28 min.", "Together these used 18 vCPU-hours.", "These runs were for 7 cuts of its faces together."]}}